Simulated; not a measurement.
{"formula": "MnHf2S4", "space_group": "C2/m", "property": "band gap", "method": {"name": "HSE06, without phonons or spin–orbit coupling", "program": "dft", "known_error": "In our tests HSE06 left no gap in two magnets that are measured to have one of about 1 eV or more."}, "notes": ["The calculation keeps the crystal's symmetry, so it could miss a gap that needs orbitals or charges to order, or atoms to pair.", "The remaining notes are on the crystal's structure and ground state.", "Without a U, r²SCAN can turn an insulating sulfide or selenide with moments into a metal, as r²SCAN did GaV₄S₈ in our tests, though most such metals had no gap in HSE06 either.", "r²SCAN can give a metal moments that are too large, or that the real one lacks, and can choose the wrong order."], "values": {"band_gap_eV": 0.0}, "structure": {"cell": {"a": 13.579, "b": 3.58, "c": 6.192, "beta": 116.7}, "sites": [["Mn", "2a", 0, 0, 0], ["Hf", "4i", 0.2544, 0, 0.2454], ["S", "4i", 0.1218, 0, 0.7931], ["S", "4i", 0.3734, 0, 0.7084]], "relaxed_in": "r²SCAN", "starting_structure": "a calculated one from the Alexandria database"}, "ground_state": {"method": "r²SCAN", "program": "dft", "energy_above_hull_meV_per_atom": 19, "band_gap_eV": 0.0, "band_gap_with_spin_orbit_eV": 0.0, "magnetic_order": "antiferromagnetic"}, "run_times": {"this_property": ["HSE06 single point with band energies, 2 runs (14 atoms, 64 k-points, bands at 11 k-points, spin-polarised): 2.6 to 3.2 min each on 16 vCPUs (Intel Xeon).", "PBEsol+U single point, 2 runs (14 atoms, 15 k-points, spin-polarised): 8 s each on 4 vCPUs (AMD EPYC).", "PBEsol+U search for the lowest filling of the orbitals (14 atoms, 15 k-points, spin-polarised, light settings): 17 s on 4 vCPUs (AMD EPYC).", "Together these used 96 vCPU-minutes."]}}